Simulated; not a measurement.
{"formula": "CaAuSb", "space_group": "P6_3mc", "property": "electric field gradients and quadrupole couplings", "method": {"name": "r²SCAN", "program": "dft", "known_error": "These runs use's own PAW data, which differ from the ground state's."}, "notes": ["The gradients are for atoms at rest. Vzz is the tensor's principal value of largest size. A coupling is the size of eQVzz/h, for the isotope's tabulated quadrupole moment Q (Stone, IAEA, INDC(NDS)-0833, 2021).", "Spin–orbit coupling is left out, which can move the gradients at and beside Au and Sb. In our tests it moved some heavy elements' by next to nothing, and Bi's in Bi₂Se₃ by over half."], "caution": "Some of these results are doubtful; see the notes after them.", "values": {"sites": {"Ca": {"Vzz_1e21_V_per_m2": 0.37, "asymmetry": 0.0, "isotope": "43Ca", "quadrupole_coupling_size_MHz": 0.37, "highest_NQR_line_MHz": 0.079}, "Au": {"Vzz_1e21_V_per_m2": 30.9, "asymmetry": 0.0, "Vzz_axis": "along c", "isotope": "197Au", "quadrupole_coupling_size_MHz": 409, "highest_NQR_line_MHz": 204}, "Sb": {"Vzz_1e21_V_per_m2": -12.9, "asymmetry": 0.0, "isotope": "121Sb", "quadrupole_coupling_size_MHz": 170, "highest_NQR_line_MHz": 51.0}}}, "structure": {"cell": {"a": 4.652, "c": 8.045}, "sites": [["Ca", "2a", 0, 0, 0], ["Au", "2b", "1/3", "2/3", 0.2132], ["Sb", "2b", "1/3", "2/3", 0.7688]], "relaxed_in": "r²SCAN", "starting_structure": "a calculated one from the Materials Cloud three-dimensional crystals database, as copied in the data set Massive Atomic Diversity"}, "ground_state": {"method": "r²SCAN", "program": "dft", "energy_above_hull_meV_per_atom": 0, "magnetic_order": "none"}, "notes_on_the_results": {"notes": ["By Löwdin's projections in the DFT code, Au's d orbitals hold 9.70 electrons, and dxy + dx²−y² − (dxz + dyz)/2 − dz² is −0.07, with z along the axis of Vzz. These counts move charge from anions to cations, so they compare only between sites with like neighbours, and to about 0.03 electron. A positive imbalance makes Vzz more positive, but uneven p orbitals, which aren't counted, often outweigh it.", "The gradient at Au is less sure than the known error says. Those of linear gold(I) were 11 to 38% too small, and those of square-planar gold(III) up to 1.9 mm/s off, most of all where the measured one is near zero.", "At Ca and Sb, a coarser mesh of k-points may change the gradient by up to a quarter, or by 0.04 × 10²¹ V/m² where it is small."]}, "run_times": {"this_property": ["r²SCAN single point with electric field gradients (6 atoms, 3,000 k-points): 73 s on 4 vCPUs (Intel Xeon).", "r²SCAN single point with electric field gradients on a coarser k-mesh as a check (6 atoms, 1,568 k-points): 33 s on 4 vCPUs (Intel Xeon).", "r²SCAN single point (6 atoms, 726 k-points): 15 s on 4 vCPUs (AMD EPYC).", "Together these used 8.1 vCPU-minutes."]}}